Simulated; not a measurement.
{"series": "on bare W(110): first a precursor of Mo dissociates at its bond to Cl; and in this step the fragment gives Cl to the face", "what_changes": "the rest of the precursor", "about": "These values are gathered from the members' own records, and the series may have further members that aren't given here. A pair of members is compared in the methods that have both. The methods disagree on it if two put it in opposite orders, each by more than any stated margin, and it's otherwise too close to tell if one is within that margin. Signs are counted likewise. A percentage is null where the mean size is within the margin. Agreement between methods doesn't show that they're right.", "quantities": [{"quantity": "the barrier from the lowest earlier minimum on the surface to the saddle, in eV", "methods_and_checks": ["Plane-wave PAW DFT on slabs in the DFT code, with no zero-point terms. A learned potential proposed the structures, r²SCAN+rVV10 converged them, and any other method is a single point on those. This sort of step hasn't been checked against measurements. Where 17 of our saddles' energies from the gas were set against experiments, mostly for small molecules on silicon and metals, r²SCAN+rVV10 was off by 0.38 eV on average (70% of their mean size), and too low in 16. On the same structures the error was 0.30 eV (55%) in rev-vdW-DF2, 0.28 eV (51%) in RPBE. RPBE has no dispersion term, so can put a state that dispersion binds, as it does a large adsorbed molecule, far too high. The methods' agreement is therefore also counted without it."], "members": [{"member": "MoCl₅", "note": "Its own record lists a doubt.", "r²SCAN+rVV10": 0.09, "rev-vdW-DF2": 0.07, "RPBE": 0.0}, {"member": "MoO₂Cl₂", "note": "Its own record lists a doubt. It counts from a metastable form of the surface, which other members may not.", "r²SCAN+rVV10": 0.17, "rev-vdW-DF2": 0.17, "RPBE": 0.4}], "agreement": {"margin": 0.03, "all methods but RPBE": {"on_each_member's_sign": {"agree": 2, "disagree": 0}, "on_each_pair's_order": {"agree": 1, "disagree": 0}}, "all methods": {"on_each_member's_sign": {"agree": 1, "disagree": 0, "too_close_to_tell": 1}, "on_each_pair's_order": {"agree": 1, "disagree": 0}}, "rev-vdW-DF2 against r²SCAN+rVV10": {"on_each_member's_sign": {"agree": 2, "disagree": 0}, "on_each_pair's_order": {"agree": 1, "disagree": 0}, "mean_difference": -0.01, "mean_absolute_difference_as_percent_of_the_mean_size": 7.7, "mean_absolute_difference_in_changes_between_members_as_percent_of_their_mean_size": 25.0}, "RPBE against r²SCAN+rVV10": {"on_each_member's_sign": {"agree": 1, "disagree": 0, "too_close_to_tell": 1}, "on_each_pair's_order": {"agree": 1, "disagree": 0}, "mean_difference": 0.07, "mean_absolute_difference_as_percent_of_the_mean_size": 123.1, "mean_absolute_difference_in_changes_between_members_as_percent_of_their_mean_size": 400.0}}}, {"quantity": "the largest rise on the whole way from the reactants to the products, any desorption included, in eV", "methods_and_checks": ["Plane-wave PAW DFT on slabs in the DFT code, with no zero-point terms. A learned potential proposed the structures, r²SCAN+rVV10 converged them, and any other method is a single point on those. This sort of step hasn't been checked against measurements. Where 17 of our saddles' energies from the gas were set against experiments, mostly for small molecules on silicon and metals, r²SCAN+rVV10 was off by 0.38 eV on average (70% of their mean size), and too low in 16. On the same structures the error was 0.30 eV (55%) in rev-vdW-DF2, 0.28 eV (51%) in RPBE. RPBE has no dispersion term, so can put a state that dispersion binds, as it does a large adsorbed molecule, far too high. The methods' agreement is therefore also counted without it."], "members": [{"member": "MoCl₅", "note": "Its own record lists a doubt.", "r²SCAN+rVV10": 0.09, "rev-vdW-DF2": 0.07, "RPBE": 0.0}, {"member": "MoO₂Cl₂", "note": "Its own record lists a doubt. It counts from a metastable form of the surface, which other members may not.", "r²SCAN+rVV10": 0.17, "rev-vdW-DF2": 0.17, "RPBE": 0.4}], "agreement": {"margin": 0.03, "all methods but RPBE": {"on_each_member's_sign": {"agree": 2, "disagree": 0}, "on_each_pair's_order": {"agree": 1, "disagree": 0}}, "all methods": {"on_each_member's_sign": {"agree": 1, "disagree": 0, "too_close_to_tell": 1}, "on_each_pair's_order": {"agree": 1, "disagree": 0}}, "rev-vdW-DF2 against r²SCAN+rVV10": {"on_each_member's_sign": {"agree": 2, "disagree": 0}, "on_each_pair's_order": {"agree": 1, "disagree": 0}, "mean_difference": -0.01, "mean_absolute_difference_as_percent_of_the_mean_size": 7.7, "mean_absolute_difference_in_changes_between_members_as_percent_of_their_mean_size": 25.0}, "RPBE against r²SCAN+rVV10": {"on_each_member's_sign": {"agree": 1, "disagree": 0, "too_close_to_tell": 1}, "on_each_pair's_order": {"agree": 1, "disagree": 0}, "mean_difference": 0.07, "mean_absolute_difference_as_percent_of_the_mean_size": 123.1, "mean_absolute_difference_in_changes_between_members_as_percent_of_their_mean_size": 400.0}}}, {"quantity": "the reaction energy, in eV", "methods_and_checks": ["Plane-wave PAW DFT on slabs in the DFT code, with no zero-point terms. A learned potential proposed the structures, r²SCAN+rVV10 converged them, and any other method is a single point on those. This sort of step hasn't been checked against measurements. Where 17 of our saddles' energies from the gas were set against experiments, mostly for small molecules on silicon and metals, r²SCAN+rVV10 was off by 0.38 eV on average (70% of their mean size), and too low in 16. On the same structures the error was 0.30 eV (55%) in rev-vdW-DF2, 0.28 eV (51%) in RPBE. RPBE has no dispersion term, so can put a state that dispersion binds, as it does a large adsorbed molecule, far too high. The methods' agreement is therefore also counted without it."], "members": [{"member": "MoCl₅", "note": "Its own record lists a doubt.", "r²SCAN+rVV10": -0.15, "rev-vdW-DF2": -0.12, "RPBE": -0.12}, {"member": "MoO₂Cl₂", "note": "Its own record lists a doubt. It counts from a metastable form of the surface, which other members may not.", "r²SCAN+rVV10": -0.4, "rev-vdW-DF2": -0.29, "RPBE": 0.18}], "agreement": {"margin": 0.03, "all methods but RPBE": {"on_each_member's_sign": {"agree": 2, "disagree": 0}, "on_each_pair's_order": {"agree": 1, "disagree": 0}}, "all methods": {"on_each_member's_sign": {"agree": 1, "disagree": 1}, "on_each_pair's_order": {"agree": 0, "disagree": 1}}, "rev-vdW-DF2 against r²SCAN+rVV10": {"on_each_member's_sign": {"agree": 2, "disagree": 0}, "on_each_pair's_order": {"agree": 1, "disagree": 0}, "mean_difference": 0.07, "mean_absolute_difference_as_percent_of_the_mean_size": 25.5, "mean_absolute_difference_in_changes_between_members_as_percent_of_their_mean_size": 32.0}, "RPBE against r²SCAN+rVV10": {"on_each_member's_sign": {"agree": 1, "disagree": 1}, "on_each_pair's_order": {"agree": 0, "disagree": 1}, "mean_difference": 0.305, "mean_absolute_difference_as_percent_of_the_mean_size": 110.9, "mean_absolute_difference_in_changes_between_members_as_percent_of_their_mean_size": 220.0}}}]}